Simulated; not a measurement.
{"formula": "Ba2MnSi2O7", "space_group": "P4_2/mnm", "property": "band gap", "method": {"name": "HSE06, without phonons or spin–orbit coupling", "program": "dft"}, "notes": ["Excitations within a partly filled d shell can absorb light far below this gap.", "The remaining notes are on the crystal's structure and ground state.", "r²SCAN+U can choose the wrong magnetic order, or give one to a crystal that really has none."], "caution": "The crystal's structure or ground state is in some doubt; see the notes after the results.", "structure": {"cell": {"a": 8.28, "c": 10.96}, "sites": [["Ba", "4f", 0.156, 0.156, 0], ["Ba", "4g", 0.3186, 0.6814, 0], ["Mn", "4d", 0, 0.5, 0.25], ["Si", "8j", 0.3652, 0.3652, 0.2162], ["O", "4e", 0, 0, 0.3342], ["O", "8j", 0.3641, 0.3641, 0.3626], ["O", "16k", 0.0779, 0.6968, 0.3482]], "relaxed_in": "r²SCAN+U (U = 1.7 eV on Mn)", "starting_structure": "a calculated one from the Open Quantum Materials Database"}, "values": {"band_gap_eV": 4.55, "gap_type": "direct", "valence_top_at": "Γ", "conduction_bottom_at": "Γ", "least_direct_gap_eV": 4.55, "sizes_of_the_largest_moments_within_atomic_spheres_μB": {"Mn": 4.11}}, "measured": ["Measured on Ba2MnSi2O7 (P-421m): ordered moment 4.1 μB (powder, for Mn, neutron diffraction at 0.53 TN)."], "ground_state": {"method": "r²SCAN+U", "program": "dft", "energy_above_hull_meV_per_atom": 7, "band_gap_eV": 3.6, "magnetic_order": "antiferromagnetic"}, "notes_on_the_results": {"notes": ["The valence bands are as high at A, to within 0.01 eV.", "The remaining notes are on the crystal's structure and ground state.", "The crystal lies 7 meV per atom above another structure of this formula, one from OQMD in space group P-42_1m."], "on_the_method": {"known_error": "We have no test on such salts of divalent manganese, and in our tests on ten ionic halides without moments, to which it gave 4 to 6 eV, HSE06 was 1.1 to 2.6 eV narrower than the measured band gap."}}, "run_times": {"this_property": ["HSE06 single point with band energies (48 atoms, 8 k-points, bands at 4 k-points, spin-polarised): 91 s on 32 vCPUs (Intel Xeon)."]}}